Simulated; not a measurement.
{"formula": "Y4PtPTe2", "space_group": "P2/m", "property": "optical response and colour of a metal", "method": {"name": "r²SCAN+rVV10", "program": "dft", "known_error": "In our tests on 21 metals, its reflectance near 633 nm missed the measured one by 4 percentage points in the median, but by 19 to 28 in copper, TiN and AuAl₂, and in an earlier test by 38 in VN."}, "notes": ["The spectrum is that of independent particles, without local fields or spin–orbit coupling. The free electrons' damping isn't calculated, but taken as 0.1 eV. The transitions between bands are smeared by 0.1 eV, and their lifetimes, which would smooth peaks and dips, are left out.", "A reflectance is a flat surface's at normal incidence, and the colour is that of its mirror reflection in daylight. They and ε are means over polarisations. The film is free-standing and has that mean ε, and the sunlight is AM1.5G. The sphere is far smaller than the wavelength, and a value for a range is a mean over photon energy. The dip is the lowest clear local minimum from 390 to 750 nm, and its place is only rough.", "The lowest plasmon is taken as the first energy at which ε₁ rises through zero with an ε₂ under 2, or under 5 if that zero is sharp. The strongest peak of energy loss can lie far higher. Over 8 eV ε₁ often grazes zero, so the plasmon can be many eV wide, and another zero could have counted. Its energy hasn't been tested against measurement."], "values": {"unscreened_plasma_energy_of_free_electrons_eV": 2.68, "least_unscreened_plasma_energy_over_polarisations_eV": 2.26, "polarisation_of_plasmon_and_onset": "in the direction in which the crystal conducts best", "lowest_plasmon_eV": 15.12, "interband_onset_eV": null, "reflectance_percent": {"450 nm": 34, "550 nm": 28, "633 nm": 22, "650 nm": 21}, "permittivity_at_633_nm": {"ε1": 6.2, "ε2": 3.1}, "dip_in_reflectance": {"wavelength_nm": 700, "reflectance_percent": 20}, "interband_ε2": {"0.5 eV": 38, "0.75 eV": 22, "1 eV": 9.1, "1.25 eV": 5.6, "1.5 eV": 4.2, "2 eV": 3.0, "3 eV": 11, "5 eV": 10}, "colour_CIELAB": {"L*": 59, "a*": -3, "b*": -10, "C*": 10}, "sunlight_absorbed_by_an_opaque_piece_percent": 62, "daylight_through_a_10_nm_film_percent": 60, "width_of_hyperbolic_range_eV": 0.0, "absorption_of_a_small_sphere_in_water_um2_per_um3": {"400 to 700 nm": 8.2, "700 to 1350 nm": 15}, "mean_interband_ε2_from_800_to_2500_nm": 14}, "structure": {"cell": {"a": 7.298, "b": 4.123, "c": 7.416, "beta": 109.01}, "sites": [["Y", "2m", 0.2651, 0, 0.7848], ["Y", "2n", 0.2343, 0.5, 0.2093], ["Pt", "1a", 0, 0, 0], ["P", "1e", 0.5, 0.5, 0], ["Te", "1f", 0, 0.5, 0.5], ["Te", "1g", 0.5, 0, 0.5]], "relaxed_in": "r²SCAN+rVV10", "starting_structure": "a calculated one from the Alexandria database"}, "ground_state": {"method": "r²SCAN+rVV10", "program": "dft", "energy_above_hull_meV_per_atom": 74, "magnetic_order": "none"}, "notes_on_the_results": {"notes": ["The free electrons' plasma energy is 2.68 eV (3.0 at 54° from c, 2.8 along b and 2.3 at 35° from a). The plasmon is given for light polarised in the direction in which the crystal conducts best. That polarisation's ε₁ first rises through zero at 1.40 eV, but with an ε₂ of 3.0 that is too damped to count as a plasmon. With such a loss a zero counts only if its width is under a fifth of its energy, and this one's width is 0.35 eV. The lowest zero that is sharp, or has little loss, is the plasmon at 15.12 eV.", "Up to 8 eV, the mean ε₂ of the transitions between bands has a local peak of 12 at 3.8 eV. For light polarised in the direction in which the crystal conducts best, the ε₂ of the transitions between bands is already over 1 at 0.3 eV, the lowest energy that is looked at, so no onset is given. A clear window, in which it stays under 1 just above the plasmon, is looked for only where the plasmon lies under 5 eV.", "At 633 nm, depending on the polarisation, the reflectance runs from 19 to 23%, a contrast of 4 points.", "Between 0.5 and 5 eV, a small sphere of it in water absorbs with its most prominent peak at 1.26 eV, where its cross-section for each volume is 22 μm² per μm³ and ε is −3.0 + 3.3i for the polarisation that absorbs most. By 5 eV that cross-section has risen further, to 42. The sphere's plasmon needs ε₁ near −3.5 and a small ε₂.", "From 5.33 eV to 5.78 eV, ε₁ is negative for one polarisation and positive for another, and that is the widest of several such stretches. But to count as hyperbolic it has to be larger in size than ε₂ in both, and no such range is 0.05 eV wide. Within that stretch it comes nearest at 5.68 eV, where ε is −0.94 + 8.7i at 18° from a and 1.1 + 10i at 38° from c."]}, "run_times": {"this_property": ["r²SCAN+rVV10 single point with independent-particle optics (8 atoms, 288 k-points, 144-point k-mesh for the optics, 134 bands, k·p interpolation between the k-points): 32 s on 16 vCPUs (AMD EPYC)."]}}